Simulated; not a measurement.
{"subject": "A step of wet etching: the Ge–Si bond of Ge(SiH₃)(OH)₂–SiH₃, attacked in water by HCl, with 3 further water molecules", "context": "The cluster is a free molecule that stands for one site of SiGe, with no lattice to hold it. The etchant is met in hydrochloric acid and the SC-2 clean. Clusters and etchants are crossed systematically, so this needn't be a workable etch, and one step's rate isn't a film's etch rate.", "cluster_smiles": "[OH][Ge:1]([OH])([SiH3])[SiH3:2]", "etchant_smiles": "[ClH:3]", "numbered_atoms": "1 is the centre, 2 leaves it, and 3 or an atom like it attacks. Protons on N, O, S and halogens are free to move, so the names are of the starting forms.", "total_charge": 0, "method": {"search": "A learned potential (OrbMol-v2), with a correction for the solvent that we fitted to DFT, searched at random for the complexes, intermediates and saddles, with protons passing directly or by way of the other molecules. It kept only paths on which the named etchant breaks the named bond, though a water may bind the centre too, and which leave the cluster's other bonds whole. So an attack by another of the molecules, on another bond or on a capping group may be faster. Most of that search ran on a quicker network that we taught to copy the potential, which then refined the lowest. All structures are closed shells, so no path by way of radicals, or of the solid's own electrons and holes, was searched.", "structures_and_vibrations": "B3LYP-D4 in PySCF, in a C-PCM continuum of water with SMD's radii (but at least 2 Å for metals), then converged the lowest candidates, followed each saddle downhill to both its ends by relaxations in short steps, and gave the vibrations, by differences of its forces. Its basis is def2-SVP on H to F, and def2-TZVP on heavier atoms without the main groups' f functions, with diffuse functions on N, chalcogens and halogens. Every structure, vibration and energy here is from DFT or beyond. ", "energies": "Final energies are single points by PySCF, in the def2-TZVPD basis with density fitting, in SMD's continuum of water at 25 °C, with SMD18's radii for Br and I and at least 2 Å for each metal. Elements past Kr have def2's scalar-relativistic core potentials, and there is no other relativity, no spin–orbit coupling and no counterpoise correction. The second continuum is C-PCM, with 1.2 times the van der Waals radii (1.32 Å for H, and at least 2.4 Å for metals) and no surface tensions. The values in a vacuum are on the same structures. There most ions with two or more negative charges don't bind their last electrons, which only the basis holds in. CCSD(T) is a composite estimate of its basis limit in a vacuum, with ωB97M-V's solvation energy added: Hartree–Fock in quadruple zeta, MP2's correlation extrapolated from triple and quadruple zeta (both by PySCF), and Psi4's DLPNO-CCSD(T) less its local MP2 in triple zeta, with its normal cut-offs, but for a tight one on pairs and looser ones on triples. The bases are jun-cc-pV(n+d)Z for H, B to F and Al to Cl, cc-pwCVnZ for the d block, and aug-cc-pwCVnZ less its highest diffuse shell for the heavier p block, with core potentials from Cu on. The d block's outer cores and the heavier p block's d shells are correlated, and other cores are frozen. On 14 small reactions of ours, the local approximation was 0.014 eV (0.6% of their mean size) from canonical CCSD(T) on average, and at most 0.04 eV (3%), and bound every complex a little too weakly.", "charges_and_bond_orders": "Charges, Wiberg's bond orders (both in intrinsic atomic orbitals) and frontier levels are ωB97M-V's in SMD. Atoms are numbered by their lines in that point's own structure, and angles are in degrees.", "free_energies": "A free energy adds to each method's energy the zero-point and thermal terms of a rigid rotor and harmonic oscillator, with Grimme's free-rotor entropy for soft modes, at 1 mol/L. Each state is the lowest arrangement that was found for it, with no symmetry number or entropy of conformers, so values are for one bond. Changes of conformer and of hydrogen bonds, the moves of protons away from an intermediate's centre or within the reactants' and products' complexes, and a metal's uptake of water are all taken to be fast.", "barriers_and_rates": "The barrier is the largest rise in free energy along the path, from the separate reactants, their complex, or any intermediate that is reached before that rise's top. B3LYP-D4, with estimated thermal terms, judges which minima off the path are so reached. But where such a minimum seemed deep enough to raise the barrier, and its way in lay within about 30 kJ/mol of that top, ωB97M-V at 25 °C settles it for all methods. Every method's barrier is along the path that is lowest by ωB97M-V, which needn't be its own lowest. Rates are Eyring's, with no tunnelling or recrossing. The continuum is that of pure water at 25 °C at every temperature, which is a rough stand-in for a hot or concentrated bath, and its own entropy is counted in the energy. Bringing molecules together costs a gas's entropy here, so a barrier from the separate reactants probably grows too fast with temperature, by roughly 15 kJ/mol in 100 K, and these rates give no reliable activation energy."}, "known_errors": "These calculations missed their check against measurements, in every method. On 31 measured rates of molecules in water, ωB97M-V's barriers are 13 kJ/mol (17%) off on average, which is over a hundredfold in rate. It orders 49 of 53 clearly different pairs of molecules' rates rightly, but its differences are about as far off as the measured ones are large. Against 19 etch rates of Si, Ge and their compounds, each taken as one site's barrier, it's 27 kJ/mol (30%) off, and orders only 16 of 21 clear pairs rightly, so it doesn't predict selectivities. Its 22 activation energies are 30 kJ/mol (51%) too low on average. No molecule tested an oxidation, fluoride's attack on Si, or any bond of Si or Ge but Si–O, and nothing tested HfO₂, ZrO₂, a low-k film or any III–V compound but AlN. For bonds of Ge, ωB97M-V rightly makes SiGe slower than Si in TMAH, but with a barrier 40 kJ/mol (46%) too high. That of Ge in H₂O₂ is 57 (83%) too high, which wrongly makes it slower than Si there, though it really etches far faster. In our own tests, three new searches in place of the one, with an earlier and less thorough way of following them up, moved 102 barriers by 4 kJ/mol (6%) on average, 13 of them by over 10, and by at most 26. Converging and vibrating the structures again in a triple-zeta basis on every atom moved 21 smaller cases' barriers by 1.2 kJ/mol (1.4%) on average, and by at most 4. The forces leave out the grid's response. Adding it, on a finer grid, moved 34 structures' free energies by 0.3 kJ/mol on average (0.4% of a typical barrier), and by at most 3.", "separate_reactants": {"about": "The zero of every level is the cluster alone at 1 mol/L, and the etchant together with its waters at 1 mol/L, each in the continuum. That leaves out the coming together of Cl⁻ and H₃O⁺ from a dilute bath, whose free energy is +22 kJ/mol by ωB97M-V at 1 mol/L, from three waters round each.", "cluster": {"centre": "Ge2", "centre's_charge": 0.85, "centre's_neighbours": [{"atoms": "Ge2–Si5", "group": "SiH₃, which leaves", "length_ang": 2.409, "bond_order": 0.93, "charge": 0.41}, {"atoms": "Ge2–O1", "group": "OH", "length_ang": 1.83, "bond_order": 0.74, "charge": -0.89, "hydrogen_bonds_accepted": 0, "angle_from_the_leaving_atom": 109}, {"atoms": "Ge2–O3", "group": "OH", "length_ang": 1.83, "bond_order": 0.74, "charge": -0.89, "hydrogen_bonds_accepted": 0, "angle_from_the_leaving_atom": 110}, {"atoms": "Ge2–Si4", "group": "SiH₃", "length_ang": 2.398, "bond_order": 0.96, "charge": 0.44, "angle_from_the_leaving_atom": 123}], "highest_filled_eV": -9.511, "lowest_empty_eV": 0.824}, "etchant_with_its_waters": {"molecules": "Cl⁻ + H₃O⁺ + 2 H₂O", "highest_filled_eV": -9.665}}, "mechanism": "direct: no adduct of the new group was found to lie on the path", "lowest_path_found": [{"point": "the reactants' complex", "molecules": "GeSi₂H₉O₂⁺ + Cl⁻ + 3 H₂O", "free_energy_at_25_C_kJ_per_mol": {"ωB97M-V": 6.1, "PBE0-D3(BJ)": 5.5, "r²SCAN-D4": 7.7, "LC-ωPBE-D3(BJ)": 8.1, "ωB97M-V in C-PCM": 1.7}, "energy_without_thermal_terms_by_ωB97M-V_kJ_per_mol": -53.8, "centre": "Ge2", "centre's_charge": 0.8, "centre's_neighbours": [{"atoms": "Ge2–Si5", "group": "SiH₃, which leaves", "length_ang": 2.411, "bond_order": 0.94, "charge": 0.46}, {"atoms": "Ge2–O1", "group": "OH₂", "length_ang": 1.922, "bond_order": 0.58, "charge": -0.69, "hydrogen_bonds_accepted": 0, "angle_from_the_leaving_atom": 103}, {"atoms": "Ge2–O3", "group": "OH", "length_ang": 1.811, "bond_order": 0.8, "charge": -0.83, "hydrogen_bonds_accepted": 1, "angle_from_the_leaving_atom": 112}, {"atoms": "Ge2–Si4", "group": "SiH₃", "length_ang": 2.404, "bond_order": 0.95, "charge": 0.47, "angle_from_the_leaving_atom": 126}]}, {"point": "saddle 1", "what": "Between the two ends of its descents, Ge2–Cl6 forms and Ge2–Si5 breaks.", "unstable_mode_per_cm": "35i", "that_mode_mostly_changes": ["Ge2–Si5"], "free_energy_at_25_C_kJ_per_mol": {"ωB97M-V": 142.8, "PBE0-D3(BJ)": 138.5, "r²SCAN-D4": 142.2, "LC-ωPBE-D3(BJ)": 154.5, "ωB97M-V in C-PCM": 147.6}, "energy_without_thermal_terms_by_ωB97M-V_kJ_per_mol": 89.6, "centre": "Ge2", "centre's_charge": 1.11, "centre's_neighbours": [{"atoms": "Ge2–Si5", "group": "SiH₃, which leaves", "length_ang": 3.652, "bond_order": 0.08, "charge": -0.26}, {"atoms": "Ge2–O1", "group": "OH", "length_ang": 1.818, "bond_order": 0.71, "charge": -0.82, "hydrogen_bonds_accepted": 1, "angle_from_the_leaving_atom": 64}, {"atoms": "Ge2–O3", "group": "OH", "length_ang": 1.813, "bond_order": 0.73, "charge": -0.83, "hydrogen_bonds_accepted": 1, "angle_from_the_leaving_atom": 88}, {"atoms": "Ge2–Si4", "group": "SiH₃", "length_ang": 2.394, "bond_order": 0.91, "charge": 0.46, "angle_from_the_leaving_atom": 75}, {"atoms": "Ge2–Cl6", "group": "Cl", "length_ang": 2.199, "bond_order": 0.84, "charge": -0.37, "hydrogen_bonds_accepted": 0, "angle_from_the_leaving_atom": 164}]}, {"point": "intermediate 1", "what": "an intermediate with the bond broken and a new group on the centre", "molecules": "GeSiH₅O₂Cl + SiH₃⁻ + H₃O⁺ + 2 H₂O", "free_energy_at_25_C_kJ_per_mol": {"ωB97M-V": 140.8, "PBE0-D3(BJ)": 134.6, "r²SCAN-D4": 135.9, "LC-ωPBE-D3(BJ)": 150.5, "ωB97M-V in C-PCM": 149.3}, "energy_without_thermal_terms_by_ωB97M-V_kJ_per_mol": 88.6, "centre": "Ge2", "centre's_charge": 1.15, "centre's_neighbours": [{"atoms": "Ge2–Si5", "group": "SiH₃, which leaves", "length_ang": 4.155, "bond_order": 0, "charge": -0.27}, {"atoms": "Ge2–O1", "group": "OH", "length_ang": 1.818, "bond_order": 0.71, "charge": -0.82, "hydrogen_bonds_accepted": 1, "angle_from_the_leaving_atom": 124}, {"atoms": "Ge2–O3", "group": "OH", "length_ang": 1.788, "bond_order": 0.79, "charge": -0.83, "hydrogen_bonds_accepted": 1, "angle_from_the_leaving_atom": 51}, {"atoms": "Ge2–Si4", "group": "SiH₃", "length_ang": 2.399, "bond_order": 0.9, "charge": 0.44, "angle_from_the_leaving_atom": 67}, {"atoms": "Ge2–Cl6", "group": "Cl", "length_ang": 2.205, "bond_order": 0.83, "charge": -0.37, "hydrogen_bonds_accepted": 0, "angle_from_the_leaving_atom": 128}]}, {"point": "saddle 2", "what": "Between the two ends of its descents, H11 moves from O3 to Si5 and H20 moves from O7 to O3.", "unstable_mode_per_cm": "780i", "that_mode_mostly_changes": ["Si5–H11", "O3–H11"], "free_energy_at_25_C_kJ_per_mol": {"ωB97M-V": 132.4, "PBE0-D3(BJ)": 123.2, "r²SCAN-D4": 121.3, "LC-ωPBE-D3(BJ)": 140.1, "ωB97M-V in C-PCM": 134.8}, "energy_without_thermal_terms_by_ωB97M-V_kJ_per_mol": 97.5, "note": "By ωB97M-V, with the thermal terms, it lies under a neighbouring minimum, and so is no barrier from that side.", "centre": "Ge2", "centre's_charge": 1.15, "centre's_neighbours": [{"atoms": "Ge2–Si5", "group": "SiH₃, which leaves", "length_ang": 4.115, "bond_order": 0, "charge": -0.08}, {"atoms": "Ge2–O1", "group": "OH", "length_ang": 1.811, "bond_order": 0.73, "charge": -0.83, "hydrogen_bonds_accepted": 1, "angle_from_the_leaving_atom": 115}, {"atoms": "Ge2–O3", "group": "OH", "length_ang": 1.773, "bond_order": 0.82, "charge": -0.85, "hydrogen_bonds_accepted": 1, "angle_from_the_leaving_atom": 44}, {"atoms": "Ge2–Si4", "group": "SiH₃", "length_ang": 2.397, "bond_order": 0.91, "charge": 0.44, "angle_from_the_leaving_atom": 74}, {"atoms": "Ge2–Cl6", "group": "Cl", "length_ang": 2.219, "bond_order": 0.8, "charge": -0.4, "hydrogen_bonds_accepted": 0, "angle_from_the_leaving_atom": 134}], "other_changing_bonds": [{"atoms": "O3–H11", "length_ang": 1.152, "bond_order": 0.47}, {"atoms": "O3–H20", "length_ang": 1.467, "bond_order": 0.22}, {"atoms": "Si5–H11", "length_ang": 1.936, "bond_order": 0.44}, {"atoms": "O7–H20", "length_ang": 1.049, "bond_order": 0.61}], "other_imaginary_modes_counted_as_real_per_cm": ["3i"]}, {"point": "the products' complex", "molecules": "GeSiH₅O₂Cl + SiH₄ + 3 H₂O", "free_energy_at_25_C_kJ_per_mol": {"ωB97M-V": -30.6, "PBE0-D3(BJ)": -13.6, "r²SCAN-D4": -18.6, "LC-ωPBE-D3(BJ)": -23.8, "ωB97M-V in C-PCM": -34.2}, "energy_without_thermal_terms_by_ωB97M-V_kJ_per_mol": -69.0, "centre": "Ge2", "centre's_charge": 1.15, "centre's_neighbours": [{"atoms": "Ge2–Si5", "group": "SiH₄, which leaves", "length_ang": 4.158, "bond_order": 0, "charge": 0.57}, {"atoms": "Ge2–O1", "group": "OH", "length_ang": 1.794, "bond_order": 0.75, "charge": -0.84, "hydrogen_bonds_accepted": 1}, {"atoms": "Ge2–O3", "group": "OH", "length_ang": 1.775, "bond_order": 0.84, "charge": -0.88, "hydrogen_bonds_accepted": 0}, {"atoms": "Ge2–Si4", "group": "SiH₃", "length_ang": 2.395, "bond_order": 0.92, "charge": 0.45}, {"atoms": "Ge2–Cl6", "group": "Cl", "length_ang": 2.23, "bond_order": 0.78, "charge": -0.41, "hydrogen_bonds_accepted": 0}]}], "barrier": {"at_25_C_kJ_per_mol": {"ωB97M-V": 151.8, "PBE0-D3(BJ)": 142.0, "r²SCAN-D4": 143.2, "LC-ωPBE-D3(BJ)": 157.9, "ωB97M-V in C-PCM": 164.5}, "range_over_the_methods_kJ_per_mol": 22.5, "that_range_as_percent_of_ωB97M-V's_barrier": 15, "by_ωB97M-V_it_runs": "from intermediate 2, a side well that is reached more easily than that top, to saddle 1", "its_parts_by_ωB97M-V_kJ_per_mol": {"energy_in_a_vacuum": 158.3, "the_continuum": -5.1, "zero_point_energy": -6.5, "thermal_enthalpy": -5.2, "minus_T_times_entropy": 10.3}, "the_same_rise_by_the_structures'_B3LYP-D4_kJ_per_mol": 157.5}, "rates": [{"celsius": 25, "barrier_by_ωB97M-V_kJ_per_mol": 151.8, "log10_of_the_rate_per_second_with_1_mol_per_L_of_etchant_with_its_parts_together": {"ωB97M-V": -13.8, "PBE0-D3(BJ)": -12.1, "r²SCAN-D4": -12.3, "LC-ωPBE-D3(BJ)": -14.9, "ωB97M-V in C-PCM": -16.0}}, {"celsius": 80, "barrier_by_ωB97M-V_kJ_per_mol": 153.4, "log10_of_the_rate_per_second_with_1_mol_per_L_of_etchant_with_its_parts_together": {"ωB97M-V": -9.8, "PBE0-D3(BJ)": -9.0, "r²SCAN-D4": -9.6, "LC-ωPBE-D3(BJ)": -11.4, "ωB97M-V in C-PCM": -11.6}}], "other_minima": [{"point": "intermediate 2", "what": "an adduct", "molecules": "GeSi₂H₉O₂Cl + 3 H₂O", "free_energy_at_25_C_kJ_per_mol": {"ωB97M-V": -9.0, "PBE0-D3(BJ)": -3.6, "r²SCAN-D4": -1.0, "LC-ωPBE-D3(BJ)": -3.4, "ωB97M-V in C-PCM": -15.3}, "energy_without_thermal_terms_by_ωB97M-V_kJ_per_mol": -63.6, "centre": "Ge2", "centre's_charge": 0.72, "centre's_neighbours": [{"atoms": "Ge2–Si5", "group": "SiH₃, which leaves", "length_ang": 2.394, "bond_order": 0.94, "charge": 0.45}, {"atoms": "Ge2–O1", "group": "OH", "length_ang": 1.842, "bond_order": 0.7, "charge": -0.83, "hydrogen_bonds_accepted": 1, "angle_from_the_leaving_atom": 115}, {"atoms": "Ge2–O3", "group": "OH₂", "length_ang": 2.096, "bond_order": 0.38, "charge": -0.72, "hydrogen_bonds_accepted": 0, "angle_from_the_leaving_atom": 94}, {"atoms": "Ge2–Si4", "group": "SiH₃", "length_ang": 2.394, "bond_order": 0.94, "charge": 0.45, "angle_from_the_leaving_atom": 130}, {"atoms": "Ge2–Cl6", "group": "Cl", "length_ang": 2.527, "bond_order": 0.44, "charge": -0.62, "hydrogen_bonds_accepted": 0, "angle_from_the_leaving_atom": 88}], "imaginary_modes_counted_as_real_per_cm": ["34i"]}], "net_reaction": {"about": "That bond's reaction with the neutral reagent, between separate molecules in the continuum with no explicit water, each at 1 mol/L but for water, which is pure. Against eight measured equilibria, ωB97M-V's net reactions are 28 kJ/mol (109%) too favourable for the four in which HF replaces a borate's OH, and 6 (47%) off on average for the rest.", "smiles": "Cl + [OH][Ge]([OH])([SiH3])[SiH3] >> [OH][Ge]([OH])([SiH3])[Cl] + [SiH4]", "free_energy_at_25_C_kJ_per_mol": {"ωB97M-V": -79.7, "PBE0-D3(BJ)": -69.8, "r²SCAN-D4": -78.2, "LC-ωPBE-D3(BJ)": -68.9, "CCSD(T)": -74.4, "ωB97M-V in C-PCM": -77.3}, "energy_without_thermal_terms_by_ωB97M-V_kJ_per_mol": -78.1}, "other_saddles_or_held_points": {"about": "These are the structures' own B3LYP-D4 energies, with no thermal terms, above the reactants' complex. None is on the paths above.", "list": [{"between": ["the reactants' complex", "intermediate 2"], "is_a_saddle": true, "energy_kJ_per_mol": 26.9, "changing_bonds_ang": ["O–H 1.55", "Ge–Cl 3.08", "O–H 1.55", "O–H 1.03", "O–H 1.22", "O–H 1.19", "O–H 1.03"]}, {"between": ["the reactants' complex", "an intermediate with the bond broken and a new group on the centre"], "is_a_saddle": true, "energy_kJ_per_mol": 166.3, "changing_bonds_ang": ["Ge–Si 3.63"]}, {"between": ["the products' complex", "an intermediate with the bond broken and a new group on the centre"], "is_a_saddle": true, "energy_kJ_per_mol": 173.8, "changing_bonds_ang": ["O–H 1.15", "Si–H 1.95"]}, {"between": ["intermediate 2", "intermediate 1"], "is_a_saddle": true, "energy_kJ_per_mol": 176.4, "changing_bonds_ang": ["O–H 1.47", "Ge–Si 3.30", "O–H 1.04"]}, {"between": ["the products' complex", "intermediate 2"], "is_a_saddle": true, "energy_kJ_per_mol": 181.0, "changing_bonds_ang": ["O–H 1.03", "Ge–Si 3.35", "O–H 1.53"]}, {"between": ["intermediate 2", "an intermediate with the bond broken and a new group on the centre"], "is_a_saddle": false, "energy_kJ_per_mol": 193.5, "changing_bonds_ang": ["Ge–Si 4.31"]}]}, "starts_in_the_search": 8479, "series": ["Ge–SiH₃, with OH or SiH₃ on the centre, in which what changes is the number of SiH₃ groups on the centre", "Ge(SiH₃)–SiH₃, with H or OH on the centre, in which what changes is the number of OH groups on the centre", "Ge(SiH₃)–SiH₃, with OH or F on the centre, in which what changes is the number of F groups on the centre", "M(OH)₂ with two M′H₃ groups, one of which leaves, in which what changes is the elements M and M′", "Ge(SiH₃)(OH)₂–SiH₃ with each etchant"], "structures_ang": {"the separate cluster": ["O -0.869 -1.745 0.795", "Ge -0.064 -0.153 0.389", "O 0.074 0.758 1.970", "Si 2.197 -0.765 -0.128", "Si -1.464 1.079 -1.136", "H -1.830 -1.659 0.901", "H -0.764 1.171 2.234", "H 2.761 -1.532 1.010", "H 2.994 0.466 -0.354", "H 2.204 -1.599 -1.355", "H -0.835 2.392 -1.423", "H -1.609 0.303 -2.392", "H -2.795 1.282 -0.510"], "the reactants' complex": ["O -0.230 0.897 -0.905", "Ge 0.058 0.437 0.938", "O 0.140 -1.371 0.885", "Si 2.300 1.184 1.374", "Si -1.945 1.232 2.021", "Cl -2.797 -2.145 0.525", "O -2.420 -0.105 -1.757", "O 1.955 -2.227 -0.982", "O 1.646 0.044 -2.396", "H 0.533 0.597 -1.540", "H -0.774 -1.753 0.792", "H 3.233 0.370 0.562", "H 2.392 2.617 1.011", "H 2.558 0.995 2.821", "H -1.635 2.585 2.547", "H -3.044 1.309 1.035", "H -2.263 0.314 3.136", "H -1.118 0.534 -1.285", "H -3.150 0.535 -1.738", "H -2.638 -0.772 -1.054", "H 1.273 -2.017 -0.295", "H 1.624 -3.016 -1.437", "H 1.850 -0.819 -1.939", "H 2.451 0.579 -2.320"], "saddle 1": ["O -0.804 -1.297 0.101", "Ge -0.439 -0.539 1.712", "O 1.206 0.222 1.639", "Si -2.191 0.762 2.696", "Si -1.487 1.761 -0.924", "Cl 0.068 -2.345 2.862", "O 1.202 -1.846 -1.423", "O 3.063 -1.096 0.147", "O 0.968 0.012 -3.199", "H -1.192 -0.515 -0.401", "H 1.166 1.157 1.373", "H -3.445 0.345 2.035", "H -1.872 2.186 2.465", "H -2.222 0.451 4.147", "H -0.893 1.844 -2.336", "H -2.796 2.470 -1.232", "H -0.728 2.947 -0.347", "H 3.456 -1.815 0.667", "H 0.392 -1.702 -0.813", "H 1.122 -1.134 -2.154", "H 2.016 -1.598 -0.837", "H 2.473 -0.604 0.774", "H 0.651 -0.309 -4.059", "H 0.284 0.643 -2.895"], "intermediate 1": ["O 2.331 -0.700 -0.801", "Ge 1.750 0.629 0.295", "O 0.407 1.319 -0.662", "Si 1.294 0.004 2.567", "Si -2.227 1.202 1.356", "Cl 3.341 2.150 0.170", "O -1.375 -1.750 -0.130", "O -0.100 0.435 -3.190", "O 0.320 -1.799 -2.031", "H 3.039 -1.243 -0.416", "H -0.452 1.202 -0.142", "H 2.607 -0.300 3.183", "H 0.651 1.169 3.210", "H 0.419 -1.186 2.534", "H -3.670 1.366 0.904", "H -2.484 0.507 2.683", "H -1.998 2.607 1.887", "H 0.054 0.902 -2.329", "H -1.479 -0.815 0.193", "H -1.018 0.631 -3.435", "H 0.084 -0.980 -2.611", "H -2.269 -2.029 -0.388", "H -0.396 -1.817 -1.284", "H 1.170 -1.505 -1.563"], "saddle 2": ["O -2.343 0.733 0.145", "Ge -1.718 -0.905 -0.308", "O -0.163 -1.024 0.535", "Si -1.680 -1.379 -2.658", "Si 2.250 -1.031 -1.391", "Cl -3.072 -2.318 0.739", "O 0.589 0.604 2.298", "O 2.652 1.691 1.144", "O -1.431 2.185 2.247", "H 2.841 1.152 0.352", "H 0.724 -1.069 -0.200", "H -0.971 -0.266 -3.326", "H -3.087 -1.475 -3.111", "H -0.969 -2.665 -2.825", "H 2.056 -0.843 -2.880", "H 3.204 0.128 -1.126", "H 3.248 -2.169 -1.389", "H -3.189 0.954 -0.279", "H -0.169 1.290 2.361", "H 0.258 -0.096 1.589", "H 1.402 1.056 1.887", "H 3.465 1.652 1.674", "H -2.018 2.092 3.014", "H -1.880 1.703 1.507"], "the products' complex": ["O 0.427 -0.558 -0.023", "Ge -0.745 0.262 1.060", "O 0.167 1.559 1.857", "Si -2.809 0.997 0.091", "Si 0.229 1.297 -2.847", "Cl -1.200 -1.258 2.626", "O 2.506 0.710 2.920", "O -0.750 -2.387 -1.635", "O 2.802 -1.295 1.091", "H 1.935 -1.107 0.653", "H 1.023 1.251 2.269", "H -3.320 -0.131 -0.718", "H -3.719 1.314 1.215", "H -2.539 2.189 -0.743", "H -0.997 0.478 -2.684", "H 1.411 0.413 -2.978", "H 0.389 2.193 -1.678", "H 0.096 2.120 -4.076", "H -0.005 -1.245 -0.598", "H 2.373 0.340 3.806", "H -1.330 -1.899 -2.242", "H -1.346 -2.981 -1.152", "H 2.716 -2.191 1.449", "H 2.687 -0.070 2.337"], "intermediate 2": ["O -0.822 -0.544 1.276", "Ge 0.792 0.108 0.672", "O -0.252 0.841 -0.991", "Si 1.354 2.291 1.476", "Si 2.091 -1.448 -0.603", "Cl 1.863 -0.837 2.757", "O -1.314 -1.074 -2.467", "O -1.735 -2.604 -0.267", "O -2.186 2.494 -0.173", "H -0.699 -0.871 2.182", "H -0.992 1.459 -0.726", "H 0.657 2.493 2.769", "H 2.822 2.350 1.672", "H 0.939 3.345 0.515", "H 3.523 -1.196 -0.314", "H 1.716 -2.816 -0.171", "H 1.845 -1.297 -2.059", "H -1.108 -3.336 -0.170", "H -0.648 -1.473 -3.048", "H -0.658 0.137 -1.586", "H -1.408 -1.902 0.351", "H -1.471 -1.741 -1.749", "H -2.463 2.225 0.717", "H -1.848 3.397 -0.062"]}, "run_times": ["search by a learned potential (OrbMol-v2) plus a model of solvation (24 atoms): 530 s on 32 vCPUs (AMD EPYC).", "convergence of saddles, with the descents to their ends, by B3LYP-D4 in C-PCM water, in PySCF, 9 runs (24 atoms): 554 to 1,508 s each on 8 vCPUs (AMD EPYC).", "relaxation of the lowest candidates by B3LYP-D4 in C-PCM water, in PySCF, 4 runs (24 atoms): 306 to 426 s each on 8 vCPUs (AMD EPYC).", "vibrations by B3LYP-D4 in C-PCM water, in PySCF, 7 runs (13 to 24 atoms): 110 to 942 s each on 16 vCPUs (AMD EPYC, Intel Xeon).", "def2-TZVPD single points in PySCF, in four functionals in SMD water, and in ωB97M-V also in C-PCM and a vacuum, 17 runs (2 to 24 atoms): 9 to 1,374 s each on 4 vCPUs (AMD EPYC).", "search by a learned potential (OrbMol-v2) plus a model of solvation, 2 runs (11 to 13 atoms): 35 to 124 s each on 16 vCPUs (AMD EPYC).", "relaxation of the lowest candidates by B3LYP-D4 in C-PCM water, in PySCF, 5 runs (2 to 13 atoms): 15 to 324 s each on 4 vCPUs (AMD EPYC).", "vibrations by B3LYP-D4 in C-PCM water, in PySCF, 4 runs (2 to 11 atoms): 7 to 176 s each on 4 vCPUs (AMD EPYC).", "search by a learned potential (OrbMol-v2) plus a model of solvation, 3 runs (2 to 10 atoms): 9 to 184 s each on 4 vCPUs (AMD EPYC)."]}